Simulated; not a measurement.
{"formula": "Fe2ScF9", "space_group": "P-3m1", "property": "band gap", "method": {"name": "HSE06, without phonons or spin–orbit coupling", "program": "dft", "known_error": "In our tests on 44 magnetic insulators of 3d metals, HSE06 missed the measured gap, mostly an edge of absorption, by 0.7 eV on average, and was usually too wide."}, "notes": ["Excitations within a partly filled d shell can absorb light far below this gap.", "The remaining notes are on the crystal's structure and ground state.", "r²SCAN+U can choose the wrong magnetic order, or give one to a crystal that really has none."], "values": {"band_gap_eV": 5.71, "gap_type": "direct", "valence_top_at": "A", "conduction_bottom_at": "A", "least_direct_gap_eV": 5.71, "sizes_of_the_largest_moments_within_atomic_spheres_μB": {"Fe": 4.13}}, "structure": {"cell": {"a": 5.535, "c": 6.786}, "sites": [["Fe", "2d", "1/3", "2/3", 0.3394], ["Sc", "1a", 0, 0, 0], ["F", "3f", 0.5, 0, 0.5], ["F", "6i", 0.1702, 0.8298, 0.1729]], "relaxed_in": "r²SCAN+U (U = 2.5 eV on Fe)", "starting_structure": "a calculated one, made by putting other elements into a structure from the Materials Project or the Crystallography Open Database and relaxing it with the learned potential PET-OMat"}, "ground_state": {"method": "r²SCAN+U", "program": "dft", "energy_above_hull_meV_per_atom": 12, "band_gap_eV": 4.38, "magnetic_order": "antiferromagnetic"}, "notes_on_the_results": {"notes": ["The conduction bands are as low at Γ, to within 0.01 eV."]}, "run_times": {"this_property": ["HSE06 single point with band energies (12 atoms, 36 k-points, bands at 3 k-points, spin-polarised): 42 s on 16 vCPUs (AMD EPYC)."]}}